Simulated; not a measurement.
{"formula": "Bi2GeO5", "space_group": "Pnma", "property": "infrared spectrum", "method": {"name": "r²SCAN, from the harmonic vibrations at Γ and the Born charges", "program": "dft", "known_error": "In our tests of r²SCAN on 200 measured infrared and Raman lines of 41 crystals, half of the frequencies were within 1.6% and nine in ten within 7%, soft ones worst, but no intensity was compared with a measurement."}, "notes": ["By symmetry, the optical modes are 16Ag + 8B1g + 16B2g + 8B3g, seen in Raman spectra alone; 15B1u + 7B2u + 15B3u, seen in infrared spectra alone; and 8Au, seen in neither.", "Only a few kinds of bond are examined in naming a mode's motion, so it may also stretch others.", "The lines are at their harmonic, transverse frequencies. Stability away from Γ wasn't calculated. Intensities are areas, averaged over directions and for a mole of the formula as it's written. A relative one has the largest as 100, and is null where symmetry forbids the line. Brackets give the direction of the field that is absorbed. Only the main shares of the kinetic energy are given.", "The values leave out spin–orbit coupling.", "The remaining notes are on the crystal's structure and ground state.", "A real form can lie above another if it is made at high pressure or temperature. DFT can also misrank two forms, as r²SCAN puts rutile above anatase, and hcp Co above bcc.", "With spin–orbit coupling a gap in r²SCAN is usually too narrow, so it needn't be nearer the real one than the gap without."], "caution": "The crystal's structure or ground state is in some doubt; see the notes after the results.", "values": {"infrared_active_lines": 37, "strongest_line_cm-1": 155, "its_intensity_km_per_mol": 2945, "total_intensity_km_per_mol": 7342, "highest_polar_longitudinal_frequency_cm-1": 807, "lines": [{"frequency_cm-1": 27, "symmetry": "Au", "relative_intensity": null, "raman_active": false, "kinetic_energy": "Bi 91%"}, {"frequency_cm-1": 28, "symmetry": "B3g", "relative_intensity": null, "raman_active": true, "kinetic_energy": "Bi 92%"}, {"frequency_cm-1": 34, "symmetry": "B1g", "relative_intensity": null, "raman_active": true, "kinetic_energy": "Bi 96%"}, {"frequency_cm-1": 41, "symmetry": "B1g", "relative_intensity": null, "raman_active": true, "kinetic_energy": "Bi 57%, Ge 35%"}, {"frequency_cm-1": 42, "symmetry": "Ag", "relative_intensity": null, "raman_active": true, "kinetic_energy": "Bi 70%, Ge 18%"}, {"frequency_cm-1": 43, "symmetry": "B2u (∥ b)", "relative_intensity": 2, "raman_active": false, "kinetic_energy": "Bi 86%"}, {"frequency_cm-1": 51, "symmetry": "B2g", "relative_intensity": null, "raman_active": true, "kinetic_energy": "Bi 88%"}, {"frequency_cm-1": 53, "symmetry": "B3u (∥ a)", "relative_intensity": 0, "raman_active": false, "kinetic_energy": "Bi 90%"}, {"frequency_cm-1": 56, "symmetry": "Au", "relative_intensity": null, "raman_active": false, "kinetic_energy": "Bi 74%, Ge 25%"}, {"frequency_cm-1": 57, "symmetry": "Ag", "relative_intensity": null, "raman_active": true, "kinetic_energy": "Bi 72%, O 20%"}, {"frequency_cm-1": 57, "symmetry": "B3u (∥ a)", "relative_intensity": 0, "raman_active": false, "kinetic_energy": "Bi 85%"}, {"frequency_cm-1": 58, "symmetry": "B1u (∥ c)", "relative_intensity": 0, "raman_active": false, "kinetic_energy": "Bi 85%"}, {"frequency_cm-1": 64, "symmetry": "B3g", "relative_intensity": null, "raman_active": true, "kinetic_energy": "Bi 86%"}, {"frequency_cm-1": 69, "symmetry": "Ag", "relative_intensity": null, "raman_active": true, "kinetic_energy": "O 42%, Bi 37%, Ge 21%"}, {"frequency_cm-1": 80, "symmetry": "B2g", "relative_intensity": null, "raman_active": true, "kinetic_energy": "Bi 77%, O 16%"}, {"frequency_cm-1": 81, "symmetry": "B3g", "relative_intensity": null, "raman_active": true, "kinetic_energy": "Ge 80%, Bi 18%"}, {"frequency_cm-1": 81, "symmetry": "Ag", "relative_intensity": null, "raman_active": true, "kinetic_energy": "Bi 80%"}, {"frequency_cm-1": 83, "symmetry": "B2u (∥ b)", "relative_intensity": 6, "raman_active": false, "kinetic_energy": "Ge 75%, Bi 24%"}, {"frequency_cm-1": 85, "symmetry": "Au", "relative_intensity": null, "raman_active": false, "kinetic_energy": "Ge 67%, Bi 30%"}, {"frequency_cm-1": 86, "symmetry": "B1g", "relative_intensity": null, "raman_active": true, "kinetic_energy": "Ge 59%, Bi 39%"}, {"frequency_cm-1": 88, "symmetry": "B3u (∥ a)", "relative_intensity": 1, "raman_active": false, "kinetic_energy": "O 47%, Ge 43%"}, {"frequency_cm-1": 94, "symmetry": "B1u (∥ c)", "relative_intensity": 0, "raman_active": false, "kinetic_energy": "Bi 59%, O 25%, Ge 17%"}, {"frequency_cm-1": 103, "symmetry": "B1u (∥ c)", "relative_intensity": 3, "raman_active": false, "kinetic_energy": "Bi 55%, O 28%, Ge 17%"}, {"frequency_cm-1": 104, "symmetry": "B2g", "relative_intensity": null, "raman_active": true, "kinetic_energy": "Bi 63%, O 25%"}, {"frequency_cm-1": 114, "symmetry": "B2g", "relative_intensity": null, "raman_active": true, "kinetic_energy": "Bi 50%, O 26%, Ge 24%"}, {"frequency_cm-1": 126, "symmetry": "Ag", "relative_intensity": null, "raman_active": true, "kinetic_energy": "Bi 65%, O 28%"}, {"frequency_cm-1": 130, "symmetry": "B1u (∥ c)", "relative_intensity": 2, "raman_active": false, "kinetic_energy": "Bi 85%"}, {"frequency_cm-1": 139, "symmetry": "B1g", "relative_intensity": null, "raman_active": true, "kinetic_energy": "O 93%"}, {"frequency_cm-1": 140, "symmetry": "B3u (∥ a)", "relative_intensity": 0, "raman_active": false, "kinetic_energy": "Bi 74%, O 22%"}, {"frequency_cm-1": 141, "symmetry": "B2g", "relative_intensity": null, "raman_active": true, "kinetic_energy": "Bi 84%"}, {"frequency_cm-1": 155, "symmetry": "B2u (∥ b)", "relative_intensity": 100, "raman_active": false, "kinetic_energy": "O 83%, Bi 15%"}, {"frequency_cm-1": 165, "symmetry": "Ag", "relative_intensity": null, "raman_active": true, "kinetic_energy": "O 74%, Bi 25%"}, {"frequency_cm-1": 165, "symmetry": "B3u (∥ a)", "relative_intensity": 14, "raman_active": false, "kinetic_energy": "O 50%, Ge 30%, Bi 20%"}, {"frequency_cm-1": 170, "symmetry": "B1u (∥ c)", "relative_intensity": 3, "raman_active": false, "kinetic_energy": "O 80%"}, {"frequency_cm-1": 177, "symmetry": "Ag", "relative_intensity": null, "raman_active": true, "kinetic_energy": "O 54%, Bi 26%, Ge 20%"}, {"frequency_cm-1": 178, "symmetry": "B3u (∥ a)", "relative_intensity": 0, "raman_active": false, "kinetic_energy": "O 76%, Bi 24%"}, {"frequency_cm-1": 180, "symmetry": "B3g", "relative_intensity": null, "raman_active": true, "kinetic_energy": "O 99%"}, {"frequency_cm-1": 189, "symmetry": "B2g", "relative_intensity": null, "raman_active": true, "kinetic_energy": "O 89%"}, {"frequency_cm-1": 191, "symmetry": "B2g", "relative_intensity": null, "raman_active": true, "kinetic_energy": "O 57%, Ge 31%"}, {"frequency_cm-1": 197, "symmetry": "Au", "relative_intensity": null, "raman_active": false, "kinetic_energy": "O 96%"}, {"frequency_cm-1": 200, "symmetry": "B1u (∥ c)", "relative_intensity": 1, "raman_active": false, "kinetic_energy": "O 54%, Ge 39%"}, {"frequency_cm-1": 215, "symmetry": "B2u (∥ b)", "relative_intensity": 2, "raman_active": false, "kinetic_energy": "O 98%"}, {"frequency_cm-1": 228, "symmetry": "B2g", "relative_intensity": null, "raman_active": true, "kinetic_energy": "O 85%"}, {"frequency_cm-1": 230, "symmetry": "B1g", "relative_intensity": null, "raman_active": true, "kinetic_energy": "O 96%"}, {"frequency_cm-1": 235, "symmetry": "Ag", "relative_intensity": null, "raman_active": true, "kinetic_energy": "O 74%, Ge 16%"}, {"frequency_cm-1": 239, "symmetry": "B3u (∥ a)", "relative_intensity": 7, "raman_active": false, "kinetic_energy": "O 94%"}, {"frequency_cm-1": 243, "symmetry": "B1u (∥ c)", "relative_intensity": 2, "raman_active": false, "kinetic_energy": "O 88%"}, {"frequency_cm-1": 255, "symmetry": "B2g", "relative_intensity": null, "raman_active": true, "kinetic_energy": "O 69%, Ge 28%"}, {"frequency_cm-1": 259, "symmetry": "Au", "relative_intensity": null, "raman_active": false, "kinetic_energy": "O 98%", "motion": "stretches Ge–O"}, {"frequency_cm-1": 264, "symmetry": "B1u (∥ c)", "relative_intensity": 0, "raman_active": false, "kinetic_energy": "O 89%"}, {"frequency_cm-1": 275, "symmetry": "Ag", "relative_intensity": null, "raman_active": true, "kinetic_energy": "O 80%, Ge 16%"}, {"frequency_cm-1": 276, "symmetry": "B3u (∥ a)", "relative_intensity": 0, "raman_active": false, "kinetic_energy": "O 71%, Ge 20%"}, {"frequency_cm-1": 277, "symmetry": "B3g", "relative_intensity": null, "raman_active": true, "kinetic_energy": "O 96%"}, {"frequency_cm-1": 293, "symmetry": "Au", "relative_intensity": null, "raman_active": false, "kinetic_energy": "O 99%"}, {"frequency_cm-1": 296, "symmetry": "B3g", "relative_intensity": null, "raman_active": true, "kinetic_energy": "O 99%"}, {"frequency_cm-1": 348, "symmetry": "B3u (∥ a)", "relative_intensity": 18, "raman_active": false, "kinetic_energy": "O 75%, Ge 21%"}, {"frequency_cm-1": 356, "symmetry": "B2u (∥ b)", "relative_intensity": 2, "raman_active": false, "kinetic_energy": "O 99%"}, {"frequency_cm-1": 361, "symmetry": "B1u (∥ c)", "relative_intensity": 1, "raman_active": false, "kinetic_energy": "O 73%, Ge 21%"}, {"frequency_cm-1": 365, "symmetry": "Ag", "relative_intensity": null, "raman_active": true, "kinetic_energy": "O 78%, Ge 16%"}, {"frequency_cm-1": 369, "symmetry": "B1g", "relative_intensity": null, "raman_active": true, "kinetic_energy": "O 99%"}, {"frequency_cm-1": 376, "symmetry": "B2g", "relative_intensity": null, "raman_active": true, "kinetic_energy": "O 88%"}, {"frequency_cm-1": 381, "symmetry": "B3u (∥ a)", "relative_intensity": 0, "raman_active": false, "kinetic_energy": "O 76%, Ge 22%"}, {"frequency_cm-1": 390, "symmetry": "Ag", "relative_intensity": null, "raman_active": true, "kinetic_energy": "O 85%"}, {"frequency_cm-1": 393, "symmetry": "B1u (∥ c)", "relative_intensity": 18, "raman_active": false, "kinetic_energy": "O 68%, Ge 29%"}, {"frequency_cm-1": 398, "symmetry": "B2g", "relative_intensity": null, "raman_active": true, "kinetic_energy": "O 83%, Ge 16%"}, {"frequency_cm-1": 419, "symmetry": "Ag", "relative_intensity": null, "raman_active": true, "kinetic_energy": "O 82%, Ge 17%"}, {"frequency_cm-1": 439, "symmetry": "B1g", "relative_intensity": null, "raman_active": true, "kinetic_energy": "O 100%"}, {"frequency_cm-1": 442, "symmetry": "B2u (∥ b)", "relative_intensity": 0, "raman_active": false, "kinetic_energy": "O 100%"}, {"frequency_cm-1": 444, "symmetry": "Au", "relative_intensity": null, "raman_active": false, "kinetic_energy": "O 100%"}, {"frequency_cm-1": 447, "symmetry": "B3g", "relative_intensity": null, "raman_active": true, "kinetic_energy": "O 100%"}, {"frequency_cm-1": 458, "symmetry": "B2g", "relative_intensity": null, "raman_active": true, "kinetic_energy": "O 90%"}, {"frequency_cm-1": 463, "symmetry": "B1u (∥ c)", "relative_intensity": 0, "raman_active": false, "kinetic_energy": "O 97%"}, {"frequency_cm-1": 467, "symmetry": "B3u (∥ a)", "relative_intensity": 0, "raman_active": false, "kinetic_energy": "O 94%"}, {"frequency_cm-1": 501, "symmetry": "B1u (∥ c)", "relative_intensity": 16, "raman_active": false, "kinetic_energy": "O 96%"}, {"frequency_cm-1": 527, "symmetry": "B3u (∥ a)", "relative_intensity": 0, "raman_active": false, "kinetic_energy": "O 96%"}, {"frequency_cm-1": 537, "symmetry": "Ag", "relative_intensity": null, "raman_active": true, "kinetic_energy": "O 95%"}, {"frequency_cm-1": 550, "symmetry": "B2g", "relative_intensity": null, "raman_active": true, "kinetic_energy": "O 97%"}, {"frequency_cm-1": 609, "symmetry": "B1g", "relative_intensity": null, "raman_active": true, "kinetic_energy": "O 100%", "motion": "stretches Ge–O"}, {"frequency_cm-1": 609, "symmetry": "B2u (∥ b)", "relative_intensity": 0, "raman_active": false, "kinetic_energy": "O 100%", "motion": "stretches Ge–O"}, {"frequency_cm-1": 611, "symmetry": "Au", "relative_intensity": null, "raman_active": false, "kinetic_energy": "O 100%", "motion": "stretches Ge–O"}, {"frequency_cm-1": 612, "symmetry": "B3g", "relative_intensity": null, "raman_active": true, "kinetic_energy": "O 100%", "motion": "stretches Ge–O"}, {"frequency_cm-1": 670, "symmetry": "Ag", "relative_intensity": null, "raman_active": true, "kinetic_energy": "O 83%, Ge 17%", "motion": "stretches Ge–O"}, {"frequency_cm-1": 671, "symmetry": "B3u (∥ a)", "relative_intensity": 25, "raman_active": false, "kinetic_energy": "O 83%, Ge 17%", "motion": "stretches Ge–O"}, {"frequency_cm-1": 672, "symmetry": "B1u (∥ c)", "relative_intensity": 11, "raman_active": false, "kinetic_energy": "O 87%", "motion": "stretches Ge–O"}, {"frequency_cm-1": 679, "symmetry": "Ag", "relative_intensity": null, "raman_active": true, "kinetic_energy": "O 91%", "motion": "stretches Ge–O"}, {"frequency_cm-1": 694, "symmetry": "B2g", "relative_intensity": null, "raman_active": true, "kinetic_energy": "O 90%", "motion": "stretches Ge–O"}, {"frequency_cm-1": 698, "symmetry": "B3u (∥ a)", "relative_intensity": 0, "raman_active": false, "kinetic_energy": "O 91%", "motion": "stretches Ge–O"}, {"frequency_cm-1": 709, "symmetry": "B1u (∥ c)", "relative_intensity": 4, "raman_active": false, "kinetic_energy": "O 94%", "motion": "stretches Ge–O"}, {"frequency_cm-1": 717, "symmetry": "B2g", "relative_intensity": null, "raman_active": true, "kinetic_energy": "O 89%", "motion": "stretches Ge–O"}, {"frequency_cm-1": 767, "symmetry": "Ag", "relative_intensity": null, "raman_active": true, "kinetic_energy": "O 91%", "motion": "stretches Ge–O"}, {"frequency_cm-1": 781, "symmetry": "B3u (∥ a)", "relative_intensity": 7, "raman_active": false, "kinetic_energy": "O 88%", "motion": "stretches Ge–O"}, {"frequency_cm-1": 794, "symmetry": "B2g", "relative_intensity": null, "raman_active": true, "kinetic_energy": "O 83%, Ge 17%", "motion": "stretches Ge–O"}, {"frequency_cm-1": 796, "symmetry": "B1u (∥ c)", "relative_intensity": 0, "raman_active": false, "kinetic_energy": "O 84%, Ge 16%", "motion": "stretches Ge–O"}]}, "structure": {"cell": {"a": 11.172, "b": 3.924, "c": 10.954}, "sites": [["Bi", "4c", 0.0678, 0.25, 0.2123], ["Bi", "4c", 0.1425, 0.25, 0.5448], ["Ge", "4c", 0.2124, 0.25, 0.8569], ["O", "4c", 0.0091, 0.25, 0.3963], ["O", "4c", 0.0636, 0.25, 0.8098], ["O", "4c", 0.2549, 0.25, 0.0148], ["O", "4c", 0.2611, 0.25, 0.369], ["O", "4c", 0.3199, 0.25, 0.7363]], "relaxed_in": "r²SCAN", "starting_structure": "a calculated one from the Materials Project"}, "ground_state": {"method": "r²SCAN", "program": "dft", "energy_above_hull_meV_per_atom": 52, "magnetic_order": "none"}, "notes_on_the_results": {"notes": ["The Born charges, as means over directions and each element's atoms, are 4.31 for Bi, 3.86 for Ge and −2.50 for O. A line's dipole needn't follow from the mean Born charges, since their principal values run from 3.30 to 5.65 for Bi, from 2.93 to 4.35 for Ge and from −3.59 to −1.46 for O.", "The remaining notes are on the crystal's structure and ground state.", "Another structure of this formula, one from the Materials Project in space group Cmc2_1, lies 44 meV per atom below the crystal.", "The ground state's band edges weren't searched for again with spin–orbit coupling, so its gap with that may be too wide.", "Without spin–orbit coupling, a wide gap in r²SCAN of an oxide of Bi is typically within about 10% of the measured edge of absorption."]}, "run_times": {"this_property": ["r²SCAN DFPT Γ-point phonons, permittivity and Born charges with their ground state (32 atoms, 20 k-points, further k-points of its own for the field's response): 4.3 min on 16 vCPUs (Intel Xeon)."]}}